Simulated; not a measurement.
{"property": "how strain changes a hop's barrier", "host": "rhombohedral LaAlO3", "formula": "LaAlO3", "defect": "an interstitial Au", "symbol": "Au_i", "method": "Plane-wave PAW DFT, in a supercell of 160 sites with one k-point away from Γ, Gaussian smearing of 0.01 eV and no symmetry, at 0 K and without vibrations, dispersion or spin–orbit coupling. The starts are the lowest form and the highest saddle of the lowest path for long-range travel that a search with elastic bands had found in r²SCAN, without strain and with an older build. r²SCAN relaxed the atoms to 0.005 eV/Å without strain, and to 0.01 at each strain of the series. The saddle, to twice those forces, came from a minimum-mode search that tested its curvature and order once but not its ends, and was mostly followed by relaxations across that mode and our own Newton steps along it. HSE06 and PBEsol each moved the atoms again, without strain. Each method has its own lattice and elastic constants, and its cutoff's middle is 570 eV in r²SCAN, 510 eV in HSE06 and 510 eV in PBEsol. Each relaxed cell was searched for lower electronic states. A strained one starts from the unstrained structure and magnetic order, so another form may come lower under strain. Dipoles come from the stress less the perfect supercell's, averaged over the defect's own symmetry. Charged formation energies have Kumagai and Oba's correction, with r²SCAN's static permittivity and its slope in the strain. Their dipoles take the band edge's own slope, in place of the program's estimated offset. A barrier is a plain difference of energies.", "known_error": "This kind missed its check against measurements. The main methods missed five measured migration volumes, all small, by 93% of their mean size on average. Only one was in a host with a gap, germanium, where r²SCAN has the right sign but over twice the size. No saddle's anisotropy was checked. A migration volume can depend on the supercell's size, mostly in oxides and Ge. In r²SCAN a larger supercell changed 13 of 77 migration volumes by over 10% and 0.5 Å³, with a median of 19% among those. Ten of them were among the 32 in oxides, and two among the five in Ge.", "definitions": "Strain and stress are positive in tension. The conventional cell's a lies along x and its b in the plane of x and y, and tensors are listed as xx, yy, zz, yz, xz and xy. The elastic dipole is minus the formation energy's slope in the strain, with the atoms' chemical potentials fixed. The relaxation volume is that energy's slope in the pressure, where 1 Å³ is 6.24 meV/GPa. It's the crystal's change of volume at a fixed number of sites. An atom's listed neighbours are only its nearest, and may leave out bonds that are over about a tenth longer. A charged defect's values depend on where its electrons go, and have the Fermi level tied to the valence band's top unless they name the conduction band. Where a strain splits either edge, dipoles and slopes take its mean. The barrier is the saddle's energy over the lowest form's, which needn't lie beside it, and leaves out the defect's formation. The migration dipole is the saddle's less the mean over the lowest form's orientations, and a positive migration volume means that pressure raises the barrier. Under biaxial strain the crystal is a film on the named plane with a free face, and under uniaxial stress a bar along the named direction with free sides, both by linear elasticity. Slopes are for the printed orientation under each equivalent plane or direction. The series takes at each sign the one that lowers the energy most, as if the defect could turn, and does so for the form and the saddle separately, so it gives the easiest copy of this hop, which needn't be enough for long-range travel. The barrier's slopes hold only while a strain splits the lowest form's orientations by less than kT.", "notes": ["This host's stress is far from linear in a strain of 1%, so its elastic constants, and the volumes and slopes that rest on them, are rough.", "Another saddle on the path lay within 0.15 eV of this one, and could become the highest under strain.", "Another path's top lay within 0.15 eV of this saddle, and could come lower under strain.", "This charge needn't be the stable one at a given Fermi level.", "The series has no value for the lowest form at a biaxial strain of -2%, a biaxial strain of -1% and a uniaxial strain of -1%, since the whole supercell distorted, so the strained host may not be stable around it.", "The test that the saddle is of first order didn't settle.", "At a biaxial strain of +2% in r²SCAN, the saddle may have changed its form, as an atom moved 0.57 Å and its energy is 28 meV lower than the stresses account for.", "The series has no value for the saddle at a biaxial strain of -2%, since its run didn't finish."], "host_crystal": {"space_group": "R-3c", "a_b_c_Å": {"r²SCAN": [5.369, 5.369, 13.111], "HSE06": [5.359, 5.359, 13.07], "PBEsol": [5.354, 5.354, 13.05]}, "volume_per_atom_Å3": {"r²SCAN": 10.91, "HSE06": 10.83, "PBEsol": 10.8}, "bulk_modulus_GPa": {"r²SCAN": 200, "HSE06": 200, "PBEsol": 195}, "elastic_constants_in_r²SCAN_GPa": {"C11": 335, "C12": 164, "C13": 95, "C14": 47, "C24": -47, "C33": 427, "C44": 114, "C56": 47, "C66": 86}, "band_gap_eV": {"r²SCAN": 4.39, "HSE06": 5.46, "PBEsol": 3.94}, "gap_under_pressure_meV_per_GPa": {"r²SCAN": -5.9, "HSE06": -9.1, "PBEsol": -7.3}}, "lowest_form": {"charge": 3, "net_spin_μB": 0, "structure_in_r²SCAN": {"point_group_within_0.1_Å": "-1", "in_words": "One Au lies between the sites, with 4 O at 1.96 to 1.97 Å, 2 La at 2.60 Å and 4 Al at 2.79 to 2.80 Å. The host's other largest moves are La by 0.71 Å and La by 0.71 Å.", "nearest_atoms_Å": ["Au 0.00 0.00 0.00", "O 0.07 1.56 1.19", "O -0.07 -1.56 -1.19", "O 1.46 0.76 -1.07", "O -1.46 -0.76 1.07", "La -1.83 1.09 -1.50", "La 1.83 -1.09 1.50", "Al -1.40 0.81 2.28", "Al 1.40 2.43 0.00", "Al 1.40 -0.81 -2.28", "Al -1.40 -2.43 0.00"]}, "Bader_charges_and_volumes_in_r²SCAN": "Au +1.03 e and 12.8 Å³; the perfect host's Al +2.60 e and 3.0 Å³; the perfect host's La +2.14 e and 16.6 Å³; the perfect host's O -1.58 e and 11.6 Å³", "elastic_dipole_eV": {"r²SCAN": [35.3, 29.9, 38.2, -5.2, 9.8, -3.6], "HSE06": [33.9, 30.0, 39.2, -5.3, 9.9, -2.4], "PBEsol": [32.0, 29.5, 39.0, -4.5, 8.7, -1.1]}, "relaxation_volume_Å3": {"r²SCAN": 27.5, "HSE06": 27.4, "PBEsol": 27.4}, "relaxation_volume_with_the_Fermi_level_at_the_conduction_band_Å3": {"r²SCAN": 24.7, "HSE06": 23.0, "PBEsol": 23.8}}, "saddle": {"charge": 3, "net_spin_μB": 0, "structure_in_r²SCAN": {"point_group_within_0.1_Å": "1", "in_words": "One Au has 1 O at 2.11 Å, 1 Al at 2.31 Å, 3 O at 2.31 to 2.53 Å, 1 Al at 2.47 Å, 1 La at 2.58 Å and 1 La at 2.83 Å, and lies 0.72 Å from a site of O, which in the perfect crystal has 6 neighbours at a mean 2.42 Å. One O lies between the sites, with 1 O at 1.46 Å, 1 Al at 2.05 Å, 1 Au at 2.11 Å and 2 La at 2.38 to 2.47 Å. The host's other largest moves are La by 0.55 Å, La by 0.40 Å, Al by 0.39 Å and Al by 0.35 Å.", "nearest_atoms_Å": ["Au -0.97 -0.17 -0.39", "O 0.97 0.17 0.39", "O 2.33 0.47 -0.05", "Al 0.74 1.40 -1.23", "Al -2.26 -0.47 1.50", "O -2.23 -1.99 0.27", "La 0.64 1.25 2.48", "O -3.24 0.41 0.09", "La 0.82 -2.29 0.15", "O 0.82 -0.23 -2.17", "La -2.35 -0.43 -2.56"]}, "Bader_charges_and_volumes_in_r²SCAN": "Au +0.20 e and 16.0 Å³; O -0.75 e and 8.2 Å³", "elastic_dipole_eV": {"r²SCAN": [34.7, 29.7, 47.3, -4.2, 4.7, -2.5], "HSE06": [33.6, 29.2, 47.8, -4.5, 4.7, -3.0], "PBEsol": [34.8, 25.5, 46.6, -4.7, 5.5, -2.9]}, "relaxation_volume_Å3": {"r²SCAN": 29.6, "HSE06": 29.3, "PBEsol": 29.0}, "relaxation_volume_with_the_Fermi_level_at_the_conduction_band_Å3": {"r²SCAN": 26.8, "HSE06": 24.9, "PBEsol": 25.5}}, "hop": {"largest_moves_between_its_ends": "Au by (-0.4, 1.4, 0.5) Å", "barrier_eV": {"r²SCAN": 3.07, "HSE06": 2.93, "PBEsol": 2.9}, "migration_dipole_eV": {"r²SCAN": [2.2, -2.8, 9.2, -4.2, 4.7, -2.5], "HSE06": [1.8, -2.7, 8.7, -4.5, 4.7, -3.0], "PBEsol": [4.2, -5.1, 7.7, -4.7, 5.5, -2.9]}, "migration_volume_Å3": {"r²SCAN": 2.2, "HSE06": 2.0, "PBEsol": 1.8}, "slopes_of_the_barrier": {"meV_per_%_of_biaxial_strain": {"(0 0 1)": {"r²SCAN": 47, "HSE06": 48, "PBEsol": 46}}, "meV_per_%_of_strain_under_uniaxial_stress": {"[1 0 0]": {"r²SCAN": -55, "HSE06": -53, "PBEsol": -119}, "[1 1 0]": {"r²SCAN": 104, "HSE06": 109, "PBEsol": 158}, "[0 1 0]": {"r²SCAN": -17, "HSE06": -25, "PBEsol": -21}}}, "classical_rates_with_an_assumed_prefactor_of_1e13_per_s": {"at_400_°C": {"log10_of_hops_per_s": {"r²SCAN": -10.0, "HSE06": -8.9, "PBEsol": -8.7}, "factor_at_1_GPa_of_pressure": {"r²SCAN": 0.79, "HSE06": 0.81, "PBEsol": 0.83}, "range_of_the_methods_in_decades": 1.2}}}, "agreement_of_the_methods": "Each of the defect's volumes and slopes has 3 methods. Of the 9 that aren't close to zero, they agree on every sign, and their range is a median 7% of the largest size.", "series_in_r²SCAN": {"hydrostatic_pressure": {"volume_change_%": [-1.5, 0.0, 1.5], "pressure_GPa": [3.11, 0.0, -2.89], "lowest_form": {"mean_distance_from_Au_to_its_4_nearest_O_Å": [1.961, 1.965, 1.969]}, "saddle": {"mean_distance_from_Au_to_its_2_nearest_O_Å": [2.188, 2.212, 2.238]}, "barrier_eV": [3.114, 3.069, 3.029]}, "biaxial_strain_on_(0 0 1)": {"strain_%": [-2.0, -1.0, 0.0, 1.0, 2.0], "stress_GPa": [-9.87, -4.75, 0.0, 4.41, 8.51], "volume_change_per_unit_strain": 1.56, "lowest_form": {"mean_distance_from_Au_to_its_4_nearest_O_Å": [null, null, 1.965, 1.969, 1.973]}, "saddle": {"mean_distance_from_Au_to_its_2_nearest_O_Å": [null, 2.153, 2.212, 2.279, 2.479]}, "barrier_eV": [null, null, 3.069, 3.113, 3.096]}, "uniaxial_stress_along_[1 0 0]_unless_another_is_named": {"strain_%": [-1.0, 0.0, 1.0], "stress_GPa": [-2.92, 0.0, 3.09], "volume_change_per_unit_strain": 0.35, "lowest_form": {"mean_distance_from_Au_to_its_4_nearest_O_Å": [null, 1.965, 1.965]}, "saddle": {"direction": ["[1 1 0]", null, "[1 0 0]"], "mean_distance_from_Au_to_its_2_nearest_O_Å": [2.223, 2.212, 2.243]}, "barrier_eV": [null, 3.069, 3.102]}}, "run_times": ["r²SCAN relaxation and search for lower states of the perfect supercell, in the DFT code (160 atoms): 339 s on 8 vCPUs (AMD EPYC).", "r²SCAN relaxation and search for lower states, in the DFT code (161 atoms): 340 s on 8 vCPUs (AMD EPYC 9755).", "r²SCAN relaxations and searches for lower states under strain of the perfect supercell, in the DFT code, 4 runs (160 atoms): 477 to 950 s each on 8 vCPUs (AMD EPYC).", "r²SCAN relaxations and searches for lower states under strain, in the DFT code (161 atoms): 2,631 s on 8 vCPUs (AMD EPYC 9755).", "r²SCAN saddle search and search for lower states, in the DFT code (161 atoms): 1,476 s on 8 vCPUs (AMD EPYC 9755).", "r²SCAN saddle searches and searches for lower states under strain, in the DFT code (161 atoms): 5,911 s on 8 vCPUs (AMD EPYC 9755).", "HSE06 relaxation and search for lower states of the perfect supercell, in the DFT code (160 atoms): 37 s on one H200.", "HSE06 relaxation and search for lower states, in the DFT code (161 atoms): 36 s on one H100.", "HSE06 saddle search and search for lower states, in the DFT code (161 atoms): 46 s on one H100.", "PBEsol relaxation and search for lower states of the perfect supercell, in the DFT code (160 atoms): 165 s on 8 vCPUs (AMD EPYC).", "PBEsol relaxation and search for lower states, in the DFT code (161 atoms): 191 s on 8 vCPUs (AMD EPYC 9755).", "PBEsol saddle search and search for lower states, in the DFT code (161 atoms): 396 s on 8 vCPUs (AMD EPYC 9755)."]}